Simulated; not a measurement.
{"formula": "Hf6MnSi2", "space_group": "P-62m", "property": "relaxed structure and formation energy", "method": {"name": "r²SCAN", "program": "dft", "known_error": "On magnetic metals in our tests, it missed measured formation enthalpies by 0.08 eV per atom and volumes by 2% on average. Its competing phases and elements may have used any of our builds. Put on one zero, their energies agreed within 0.13 meV per atom in nine of ten, but about one magnetic run in fifty ended in another state."}, "notes": ["A learned potential took the relaxation's first steps, and DFT finished it. No distortion of lower symmetry was looked for, except any that an order of spins or orbitals brings, so the crystal may be unstable against one.", "The values with spin–orbit coupling rest on a further run, with no atom moved and the spins started along c. All the others leave it out.", "The hull is built from a list of measured and predicted phases of these elements, in the same method. Most of those were relaxed by a learned potential and then loosely by DFT, which in a few left the potential's cell as it was.", "In our tests the cohesive energies of 22 transition metals missed by 0.4 eV per atom on average, and a compound carries its elements' errors in proportion.", "The states at the Fermi level are averaged over about 0.1 eV.", "A label such as Hf1 counts that element's sites, in the structure's order.", "The formation energy is relative to hcp Hf, antiferromagnetic δ-Mn (lower in r²SCAN than its usual form) and diamond Si.", "Our list of phases has no other structure of this formula, so none was compared.", "r²SCAN can give a metal moments that are too large, or that the real one lacks, and can choose the wrong order."], "structure": {"cell": {"a": 7.342, "c": 3.649}, "sites": [["Hf", "3f", 0.408, 0, 0], ["Hf", "3g", 0.7477, 0, 0.5], ["Mn", "1a", 0, 0, 0], ["Si", "2d", "1/3", "2/3", 0.5]], "relaxed_in": "r²SCAN", "before_relaxation": {"source": "a calculated one from the Alexandria database", "space_group": "P-62m", "cell": {"a": 7.475, "c": 3.477}, "sites": [["Hf", "3f", 0.4061, 0, 0], ["Hf", "3g", 0.7477, 0, 0.5], ["Mn", "1a", 0, 0, 0], ["Si", "2d", "1/3", "2/3", 0.5]]}}, "values": {"formation_energy_eV_per_atom": -0.447, "energy_above_hull_meV_per_atom": 111, "cohesive_energy_eV_per_atom": 6.08, "band_gap_eV": 0.0, "states_at_fermi_level_per_eV_per_atom": 0.57, "unenhanced_sommerfeld_coefficient_mJ_per_K2_per_mol_of_atoms": 1.34, "density_g_per_cm3": 11.52, "volume_Å3_per_atom": 18.93, "magnetic_order": "ferromagnetic", "kind_of_order_is_decided_in_this_method": true, "net_moment_μB_per_formula_unit": 2.49, "formation_energy_with_spin_orbit_eV_per_atom": -0.451, "band_gap_with_spin_orbit_eV": 0.0, "states_at_fermi_level_with_spin_orbit_per_eV_per_atom": 0.6, "dimensions_of_bonding": 3, "is_polar": false, "nearest_neighbours_Å": {"Hf–Mn": 2.6, "Hf–Si": 2.79}, "neighbours": {"Hf1": "4 Si at 2.88 Å, 1 Mn at 3.00 Å and 8 Hf (2 at 3.09, 4 at 3.19 and 2 at 3.65 Å)", "Hf2": "2 Mn at 2.60 Å, 2 Si at 2.79 Å and 10 Hf (8 at 3.09 to 3.21 and 2 at 3.65 Å)", "Mn": "9 Hf (6 at 2.60 and 3 at 3.00 Å)", "Si": "9 Hf (3 at 2.79 and 6 at 2.88 Å)"}, "shortest_distances_of_other_pairs_Å": {"Mn–Mn": 3.65, "Si–Si": 3.65}, "lowest_mixture_of_other_formulas": [{"formula": "Hf2Si", "space_group": "I4/mcm", "share_of_atoms": 0.667, "formation_energy_eV_per_atom": -0.789, "structure_is_from": "the Materials Project"}, {"formula": "HfMn2", "space_group": "P6_3/mmc", "share_of_atoms": 0.167, "formation_energy_eV_per_atom": -0.192, "structure_is_from": "the Materials Project"}, {"formula": "Hf", "share_of_atoms": 0.167}], "energy_above_that_mixture_meV_per_atom": 111}, "run_times": {"relaxation_and_ground_state": ["The learned potential PET-OMat, first guess at the structure, which DFT may not use (9 atoms): 12 s on 4 vCPUs (AMD EPYC).", "r²SCAN single point, 12 runs (9 atoms): from 26 s (63 k-points, spin-polarised) to 2.2 min (672 k-points, spin-polarised) on 4 vCPUs (Intel Xeon), summing to 14 min.", "r²SCAN single point, 11 runs (spin-polarised): from 23 s (18 atoms, 5×5×5 k-mesh, light settings) to 3.3 min (36 atoms, 132 k-points, light settings) on 16 vCPUs (Intel Xeon), summing to 16 min.", "r²SCAN relaxation, 2 runs (spin-polarised): 27 s (9 atoms, 275 k-points, 6 steps) and 44 s (18 atoms, 112 k-points, 4 steps) on 16 vCPUs (Intel Xeon).", "r²SCAN single point with band energies (9 atoms, 672 k-points, bands at 132 k-points, spin-polarised): 55 s on 16 vCPUs (Intel Xeon).", "r²SCAN single point with density of states (9 atoms, 128 k-points, 1,024-point k-mesh for the density of states, spin-polarised): 36 s on 16 vCPUs (Intel Xeon).", "r²SCAN+SOC single point with density of states (9 atoms, 128 k-points, 1,024-point k-mesh for the density of states): 72 s on 16 vCPUs (Intel Xeon).", "Together these used 6.1 vCPU-hours."]}}